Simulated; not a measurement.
{"property": "hyperfine couplings of a paramagnetic defect, as ESR and ENDOR would see them", "host": "wurtzite GaN", "formula": "GaN", "defect": "Fe on a site of Ga next to In on a site of Ga", "symbol": "Fe_Ga–In_Ga", "charge": -1, "spin_S": "2", "method": "HSE06 in the plane-wave PAW program VASP 6.6.1 (a patched build), in a supercell at a fixed spin. The starting structure and the spin came from an earlier search over sites, shapes and spins, in r²SCAN and HSE06 in our DFT code.", "no_result": "Its calculation didn't finish. So it has no couplings here, which says nothing of the real defect's.", "run_times": ["an HSE06 relaxation and hyperfine couplings in VASP, with no result as it passed its time limit: 60,004 s on 32 vCPUs (Intel Xeon)."]}